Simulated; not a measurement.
{"formula": "KWF5", "space_group": "C2/c", "property": "a calculation that gave no result", "of": {"calculation": "magnetocrystalline anisotropy", "settings": {"functional": "r2SCAN", "self-consistent": false}}, "method": {"name": "magnetocrystalline anisotropy, for the crystal as relaxed in r²SCAN+U (U = 3 eV on W)", "program": "dft"}, "notes": ["The remaining notes are on the crystal's structure and ground state.", "The gap in r²SCAN+U may be too narrow, but a U on Mo or W can also open a gap in a crystal that is really a metal.", "The magnetic orders were compared without spin–orbit coupling, which is strong on W, and can change which is lowest.", "r²SCAN+U can choose the wrong magnetic order, or give one to a crystal that really has none."], "caution": "The crystal's structure or ground state is in some doubt; see the notes after the results.", "structure": {"cell": {"a": 9.971, "b": 7.339, "c": 8.012, "beta": 115.18}, "sites": [["K", "4e", 0, 0.4647, 0.25], ["W", "4a", 0, 0, 0], ["F", "4e", 0, 0.0759, 0.25], ["F", "8f", 0.0108, 0.262, 0.9692], ["F", "8f", 0.2136, 0.0145, 0.6152]], "relaxed_in": "r²SCAN+U (U = 3 eV on W)", "starting_structure": "a calculated one from the Alexandria database"}, "ground_state": {"method": "r²SCAN+U", "program": "dft", "energy_above_hull_meV_per_atom": 16, "magnetic_order": "antiferromagnetic"}, "notes_on_the_results": {"notes": ["The anisotropy is not settled, since second variation couldn't be solved, and self-consistent runs alone aren't made for an order of so low a symmetry. The finest k-mesh has 36 points, with a smearing of 0.05 eV.", "The remaining notes are on the crystal's structure and ground state.", "The lowest calculated mixture of competing phases rests on the fitted energy of W, with which that metal's compounds are usually off by 0.1 eV for each of its atoms, and seldom by over 0.3. Alloys and other metal-rich compounds of W are left out in r²SCAN+U, and one of them might lower the mixture."]}, "run_times": {"this_calculation": ["r²SCAN single point with force-theorem magnetic anisotropy, stopped by an error (14 atoms, 36 k-points, spin-polarised): 48 s on 16 vCPUs (Intel Xeon).", "r²SCAN single point (14 atoms, 36 k-points, spin-polarised): 60 s on 4 vCPUs (Intel Xeon).", "pymatgen, Ewald sums of magnetic dipoles: 2 s on 4 vCPUs (Intel Xeon).", "Together these used 17 vCPU-minutes."]}}